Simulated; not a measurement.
{"formula": "Lu2Sn2O7", "space_group": "Fd-3m", "property": "lattice thermal conductivity", "of": {"temperature_K": 300}, "method": {"name": "the phonons' Boltzmann equation with three-phonon, four-phonon and isotope scattering, and wave-like tunnelling between branches, on forces from r²SCAN", "program": "The DFT code, phono3py 4.13 and FourPhonon 1.3, with our own scripts for the force constants", "known_error": "In our test of r²SCAN near 300 K on 7 crystals with such strongly damped phonons, it was typically a factor of 1.4 from the measured value, and mostly too low."}, "notes": ["The crystal is taken as perfectly ordered, and any mixing of its elements on one kind of site, as in a solid solution, would usually lower the conductivity, and greatly if their masses differ widely.", "The conductivity is a mean over directions, for the perfect lattice as it is at 0 K, whether or not that survives to this temperature.", "The force constants were fitted to the forces in 32 randomly displaced supercells, with Born charges found by perturbation theory with r²SCAN.", "The strongest bonds set the cubic forces' share, which says little of a loosely held atom.", "The carriers' medians are weighted by the heat that each mode carries, and that of the free path needn't be the product of the other two. These medians follow whichever modes still carry the heat, so more scattering can raise them.", "Branches are counted from the lowest at each wavevector.", "The phonons' mesh has 343 wavevectors, and a listed mode's share of the heat is that of all its equivalent wavevectors together. The modes nearest Γ also stand for the longer waves that the mesh misses, so their shares, and those of the lowest frequencies, depend on the mesh. The four-phonon rates are sampled at random, so the lifetime and share of a mode that is scattered mostly that way can be far off.", "Tunnelling between branches is in the conductivity, and is left out of the shares of the heat and of the medians. Tunnelling isn't calculated again for any figure in grains, with one isotope or without four-phonon scattering.", "The grains' walls are taken to scatter every phonon.", "Wavevectors q are in the reciprocal axes of the conventional cell.", "The values leave out spin–orbit coupling.", "The remaining notes are on the crystal's structure and ground state.", "The gap in r²SCAN is typically 20 to 30% too narrow, by our tests."], "caution": "Some of these results are doubtful; see the notes after them.", "structure": {"origin_choice": 2, "cell": {"a": 10.3}, "sites": [["Lu", "16c", 0, 0, 0], ["Sn", "16d", 0.5, 0.5, 0.5], ["O", "8a", 0.125, 0.125, 0.125], ["O", "48f", 0.4098, 0.125, 0.125]], "relaxed_in": "r²SCAN", "starting_structure": "a calculated one from the Materials Project"}, "values": {"conductivity_W_per_m_K": 2.3, "isotopically_pure_conductivity_W_per_m_K": 2.3, "conductivity_in_100_nm_grains_W_per_m_K": 1.9, "lattice_thermal_diffusivity_mm2_per_s": 0.9, "isochoric_heat_capacity_MJ_per_m3_K": 2.59, "heat_carriers": {"median_free_path_nm": 21, "median_speed_km_per_s": 3.0, "median_lifetime_ps": 4.9, "percent_of_heat_capacity_that_carries_half_the_heat": 0.37}, "frequency_below_which_heat_is_carried_cm-1": {"50%": 48, "90%": 265}, "percent_of_heat_by_frequency_cm-1": {"0 to 50": 52, "50 to 100": 19, "100 to 150": 7, "150 to 200": 6, "200 to 250": 4, "250 to 300": 3, "300 to 350": 1, "350 to 400": 2, "400 to 450": 1, "over 450": 5}, "percent_of_heat_by_branch": {"1": 23, "2": 25, "3": 9, "4": 1, "5": 1, "6": 11, "7 to 66": 31}, "modes_that_carry_the_most_heat": [{"branch": 1, "at": "q = (1/7, 1/7, 1/7)", "equivalent_wavevectors": 8, "frequency_cm-1": 28, "speed_km_per_s": 3.3, "lifetime_ps": 38, "percent_of_heat": 14.6}, {"branch": 2, "at": "q = (1/7, 1/7, 1/7)", "equivalent_wavevectors": 8, "frequency_cm-1": 28, "speed_km_per_s": 3.3, "lifetime_ps": 38, "percent_of_heat": 14.6}, {"branch": 3, "at": "q = (1/7, 1/7, 1/7)", "equivalent_wavevectors": 8, "frequency_cm-1": 48, "speed_km_per_s": 5.7, "lifetime_ps": 5.3, "percent_of_heat": 6.2}, {"branch": 6, "at": "q = (2/7, 0, 0)", "equivalent_wavevectors": 6, "frequency_cm-1": 57, "speed_km_per_s": 5.6, "lifetime_ps": 4.8, "percent_of_heat": 3.9}, {"branch": 2, "at": "q = (2/7, 0, 0)", "equivalent_wavevectors": 6, "frequency_cm-1": 30, "speed_km_per_s": 3.0, "lifetime_ps": 15, "percent_of_heat": 3.6}, {"branch": 1, "at": "q = (2/7, 0, 0)", "equivalent_wavevectors": 6, "frequency_cm-1": 30, "speed_km_per_s": 3.0, "lifetime_ps": 15, "percent_of_heat": 3.6}, {"branch": 6, "at": "q = (3/7, 1/7, 1/7)", "equivalent_wavevectors": 24, "frequency_cm-1": 86, "speed_km_per_s": 4.0, "lifetime_ps": 2.8, "percent_of_heat": 3.5}, {"branch": 1, "at": "q = (2/7, 2/7, 0)", "equivalent_wavevectors": 12, "frequency_cm-1": 42, "speed_km_per_s": 3.0, "lifetime_ps": 8.1, "percent_of_heat": 3.0}], "heat_capacity_weighted_anharmonic_linewidth_percent_of_frequency": 5.3, "cubic_forces_at_classical_thermal_displacements_percent_of_harmonic": 13, "four_phonon_percent_of_heat_carrying_phonons_scattering": 20, "tunnelling_percent_of_conductivity": 25}, "ground_state": {"method": "r²SCAN", "program": "dft", "energy_above_hull_meV_per_atom": 0, "magnetic_order": "none"}, "notes_on_the_results": {"notes": ["The conductivity would be 30% higher without four-phonon scattering, and unchanged in the relaxation-time approximation.", "Our own correction for the longest sound waves, which phono3py's mesh samples poorly, gives 15% of the conductivity.", "At 300 K its phonons are strongly damped. Heat then also shifts their frequencies, which is left out, and can change the value by a third or more.", "A separate calculation of its harmonic spectrum, by frozen waves, found no imaginary mode at its own wavevectors."]}, "run_times": {"this_property": ["Drawing of randomly displaced supercells: 2 s on 4 vCPUs (AMD EPYC).", "r²SCAN single point, 24 runs: from 16 s (110 atoms, 2 k-points) to 2.5 min (110 atoms, 2×2×2 k-mesh) on 16 vCPUs, summing to 20 min.", "r²SCAN single point, 12 runs: from 43 s (66 atoms, 4 k-points) to 1.7 min (88 atoms, 2 k-points) on 4 vCPUs, summing to 14 min.", "r²SCAN DFPT permittivity and Born charges with their ground state (22 atoms, 4×4×4 k-mesh, 4×4×4 k-mesh for the field's response in a reduced basis): 3.4 min on 16 vCPUs (AMD EPYC).", "phono3py and FourPhonon, phonon Boltzmann transport with three-phonon scattering and randomly sampled four-phonon processes, after a fit of force constants to given forces (22 atoms, 343 three-phonon q-points): 87 s on 16 vCPUs (AMD EPYC).", "Together these used 7.6 vCPU-hours."]}}